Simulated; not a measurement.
{"material": "amorphous SiO₂/largely crystalline HfO₂ with an oxide layer of 50% Al and 50% W", "family": "dipole layers between amorphous silica and largely crystalline hafnia", "design": {"dopant": "Al", "codopant": "W", "share": 50}, "added_cations_1e14_per_cm2": {"Al": 3.63, "W": 3.63}, "method": "Learned potentials made this structure. NEP89 quenched the two films, and PET-MAD relaxed them, and then, with every mass set to 25 u, melted the middle of the stack at 5000 K, held it at 3200 K for 4.5 ps, cooled it to 1400 K in 9 ps and then to 100 K, and relaxed it. r²SCAN at 500 eV (PAW, Γ point, dipole correction) then relaxed it for up to 12 steps, towards 0.12 eV/Å. Atoms tagged 0 stayed where the potentials put them, and those tagged 2 moved as one body. The undoped stacks' and crystalline oxides' values were calculated beforehand in the DFT code, with the same PAW files. A threshold shift is the vacuum step of a blank, which is the same stack with a layer of HfO₂, less this stack's.", "check_against_measurements": "This method missed its check: for six elements, differences between mean shifts were 0.32 V off, where 0.25 was allowed and predicting no change gives 0.44. That supports a large change's direction, and not its size. The other quantities are unchecked. Measured with Al alone, in other stacks: +40 mV for each 10¹⁴/cm² (Suarez-Segovia et al., IEEE Electron Device Letters), and +0.12 V for 0.56 nm of its oxide (Zheng et al., IEEE Transactions on Electron Devices, 2022). No measured shift was compared for W.", "limits": "There is no silicon channel, gate metal or fixed charge, and the layer was put at the interface by hand. The potentials have no explicit long-range electrostatics. PET-MAD's energies favour large dipoles more than r²SCAN's do, so it probably exaggerates differences between layers. The slab's free faces can set its gap. The melt's height is fixed by an assumed volume for each oxide, which the added thickness mostly repeats.", "note": "This is one small glass. Its step scatters from glass to glass by 0.6 to 1.2 V, depending on the layer, so only the mean of many is a prediction. A state's shares are as the DFT code divides it among the atoms, and another division would give other shares.", "zero_of_the_shifts": "The blank only adds HfO₂ to HfO₂, which should shift nothing, yet its vacuum step lies 0.26 ± 0.05 V from that of the stack with no layer, for an unknown cause. So the zero of these shifts is unsure by about that much, and those from the blank were mostly more negative than the measured ones.", "threshold_shift_of_all_cells_V": {"mean": 0.095, "standard_error": 0.073, "cells": 124, "mean_from_the_stack_with_no_layer": 0.362}, "r2SCAN": {"vacuum_step_hafnia_less_silica_eV": -2.416, "slab_gap_eV": 2.801, "highest_filled_state_shares": {"Si": 0.03, "O": 0.94, "Hf": 0.0, "Al": 0.01, "W": 0.01}, "lowest_empty_state_shares": {"Si": 0.0, "O": 0.38, "Hf": 0.06, "Al": 0.0, "W": 0.55}, "threshold_shift_V": 0.111, "largest_force_left_eV_per_angstrom": 0.079, "dopants": {"Al": {"effective_coordination_number": 4.17, "oxygen_bond_angstrom": 1.777, "share_of_its_oxygens_on_Si": 0.5, "share_of_its_oxygens_on_Hf": 0.31}, "W": {"effective_coordination_number": 5.01, "oxygen_bond_angstrom": 1.86, "share_of_its_oxygens_on_Si": 0.16, "share_of_its_oxygens_on_Hf": 0.53}}, "Si_O_Si_bridges": 40, "oxygens_on_one_Si": 16, "O_O_bonds": 0}, "structure_from_the_learned_potentials": {"cell_angstrom": [10.5, 10.5, 30.0], "elements": "Si O Si Si Si O O Si O O Si O O O O O Si O Si O O O O Si O Si Si O O O O Si O O O Si Si Si O O O Si Si Si Si O Si O O O O O O Si O O Si O O O O O O O O O Si O O Si O O Hf Hf O O O O Hf O Hf O O O O O O O Hf O O O O Hf Hf O O O Hf Hf O O Hf Hf O O O Hf O O O O O O O Hf Hf O Hf O O O O O O O O Hf O Hf O Hf Hf O O Hf O Hf O Hf O Hf Hf O O Al O O O Al O O Al O O W O W Al O O O O W O W O O O O", "tags": "00010100000110000111010101100011010000111011011010101100001101001110101121222121112211121121222212212221221122112221221111221112121121122122111111111111111111111111111111", "positions_angstrom": [[4.517, 4.554, 6.49], [3.075, 4.313, 7.184], [4.161, 9.939, 6.508], [6.189, 8.918, 12.525], [8.043, 7.101, 6.573], [4.088, 0.506, 10.562], [4.951, 3.144, 5.834], [3.866, 0.668, 8.988], [1.1, 3.578, 8.851], [8.564, 9.489, 8.939], [5.426, 1.963, 6.851], [8.717, 0.775, 10.874], [9.143, 8.89, 15.7], [9.339, 2.092, 8.579], [1.422, 2.11, 6.743], [8.844, 5.83, 5.977], [1.598, 0.598, 7.324], [5.499, 7.47, 12.23], [1.435, 2.067, 12.835], [7.218, 9.18, 11.243], [9.036, 8.365, 6.635], [3.536, 5.696, 11.6], [6.899, 2.22, 7.417], [7.819, 5.404, 15.814], [2.257, 0.732, 8.802], [5.161, 6.092, 11.479], [8.617, 9.703, 10.593], [7.51, 6.721, 8.071], [4.508, 1.939, 8.205], [8.569, 0.456, 6.682], [9.983, 9.142, 11.374], [0.64, 9.819, 12.34], [5.689, 4.797, 7.597], [4.068, 3.202, 11.116], [2.621, 10.382, 6.288], [6.006, 6.187, 8.37], [9.541, 4.578, 6.692], [8.461, 1.982, 7.198], [3.411, 6.425, 14.694], [5.626, 6.169, 9.918], [2.897, 1.272, 12.914], [9.264, 9.726, 7.472], [3.143, 4.152, 12.014], [0.194, 8.963, 15.488], [1.624, 3.633, 7.298], [0.479, 0.94, 12.157], [8.468, 2.275, 11.285], [5.227, 0.574, 6.036], [6.0, 4.891, 12.126], [0.638, 4.596, 6.433], [3.486, 4.041, 13.643], [5.017, 7.252, 7.649], [0.499, 9.4, 13.929], [3.502, 0.024, 12.015], [9.304, 4.631, 8.326], [4.519, 5.859, 5.5], [5.155, 7.275, 6.022], [0.322, 10.137, 7.516], [4.856, 9.894, 12.652], [2.198, 9.513, 11.881], [6.736, 7.377, 5.638], [3.628, 9.079, 17.377], [4.384, 8.617, 5.601], [4.37, 9.854, 8.147], [7.044, 9.075, 13.863], [9.606, 3.334, 10.773], [3.221, 4.83, 15.003], [8.979, 3.137, 6.176], [0.814, 9.897, 16.791], [10.008, 3.449, 9.211], [1.659, 3.466, 11.986], [7.34, 6.887, 15.886], [3.847, 2.951, 22.98], [1.984, 6.758, 20.36], [9.09, 1.54, 22.495], [3.849, 1.578, 24.455], [2.1, 4.069, 22.678], [6.312, 2.172, 18.442], [0.348, 2.954, 22.976], [8.995, 0.102, 18.757], [5.631, 1.389, 20.381], [2.074, 1.811, 16.249], [5.596, 1.54, 22.494], [3.845, 6.838, 24.426], [6.975, 9.713, 16.998], [0.371, 5.301, 20.608], [7.462, 7.944, 20.79], [2.102, 9.325, 22.666], [5.542, 6.413, 20.338], [3.817, 0.178, 20.738], [7.348, 4.399, 24.499], [9.219, 3.005, 19.134], [3.844, 4.396, 24.5], [0.351, 8.209, 22.946], [5.596, 5.547, 24.064], [9.096, 4.066, 22.684], [5.611, 7.917, 19.052], [3.854, 9.635, 24.484], [9.101, 0.284, 24.072], [0.219, 9.414, 18.853], [5.596, 4.066, 22.688], [0.35, 4.399, 24.493], [7.35, 8.205, 22.951], [3.585, 4.756, 18.203], [0.347, 6.838, 24.418], [5.593, 6.794, 22.472], [3.974, 2.67, 20.797], [9.092, 6.695, 20.297], [5.605, 9.323, 22.669], [2.1, 6.798, 22.468], [5.523, 10.461, 18.856], [5.303, 8.195, 15.538], [7.345, 1.581, 24.456], [0.352, 9.636, 24.484], [0.35, 1.58, 24.446], [7.339, 9.249, 19.074], [3.852, 8.206, 22.948], [7.345, 6.839, 24.427], [7.285, 3.911, 18.906], [7.116, 4.421, 14.621], [0.457, 2.764, 20.776], [9.396, 5.314, 15.458], [9.092, 6.795, 22.469], [7.354, 9.636, 24.49], [7.285, 2.7, 20.815], [3.592, 5.561, 20.165], [0.215, 7.958, 20.808], [2.099, 5.547, 24.057], [5.462, 4.84, 18.888], [7.345, 2.952, 22.981], [0.487, 0.304, 20.287], [0.286, 5.817, 16.718], [9.097, 5.546, 24.059], [9.63, 5.484, 18.532], [7.435, 5.446, 20.297], [5.603, 0.284, 24.073], [2.104, 1.542, 22.493], [9.058, 1.327, 20.369], [9.1, 9.324, 22.667], [2.103, 0.284, 24.07], [3.818, 7.878, 20.893], [2.293, 1.544, 20.349], [3.919, 9.208, 19.366], [1.595, 5.57, 18.446], [4.508, 0.884, 16.482], [7.398, 8.635, 15.544], [1.989, 8.334, 19.108], [7.026, 1.678, 15.705], [7.342, 0.156, 20.611], [6.146, 0.802, 17.211], [9.121, 8.084, 18.759], [5.745, 2.358, 13.24], [5.694, 3.284, 11.584], [7.027, 2.666, 10.748], [7.509, 4.485, 17.083], [3.69, 7.832, 15.902], [1.626, 4.732, 15.474], [2.842, 0.244, 16.628], [0.984, 3.069, 15.747], [0.672, 2.454, 14.197], [2.114, 3.23, 18.986], [0.946, 7.532, 15.93], [2.87, 9.482, 15.2], [0.36, 4.012, 19.208], [2.562, 0.443, 18.52], [7.134, 2.666, 14.238], [3.974, 4.189, 16.281], [3.681, 6.597, 17.28], [8.449, 2.358, 13.001], [0.255, 3.653, 17.246]]}, "structure_after_r2SCAN": {"cell_angstrom": [10.5, 10.5, 30.0], "elements": "Si O Si Si Si O O Si O O Si O O O O O Si O Si O O O O Si O Si Si O O O O Si O O O Si Si Si O O O Si Si Si Si O Si O O O O O O Si O O Si O O O O O O O O O Si O O Si O O Hf Hf O O O O Hf O Hf O O O O O O O Hf O O O O Hf Hf O O O Hf Hf O O Hf Hf O O O Hf O O O O O O O Hf Hf O Hf O O O O O O O O Hf O Hf O Hf Hf O O Hf O Hf O Hf O Hf Hf O O Al O O O Al O O Al O O W O W Al O O O O W O W O O O O", "tags": "00010100000110000111010101100011010000111011011010101100001101001110101121222121112211121121222212212221221122112221221111221112121121122122111111111111111111111111111111", "positions_angstrom": [[4.517, 4.554, 6.49], [3.075, 4.313, 7.184], [4.161, 9.939, 6.508], [6.32, 8.915, 12.482], [8.043, 7.101, 6.573], [4.187, 0.518, 10.541], [4.951, 3.144, 5.834], [3.866, 0.668, 8.988], [1.1, 3.578, 8.851], [8.564, 9.489, 8.939], [5.426, 1.963, 6.851], [8.746, 0.739, 10.898], [9.486, 8.558, 15.602], [9.339, 2.092, 8.579], [1.422, 2.11, 6.743], [8.844, 5.83, 5.977], [1.598, 0.598, 7.324], [5.56, 7.492, 12.25], [1.551, 2.093, 12.652], [7.302, 9.108, 11.175], [9.036, 8.365, 6.635], [3.578, 5.748, 11.497], [6.899, 2.22, 7.417], [8.073, 5.483, 15.593], [2.257, 0.732, 8.802], [5.207, 6.137, 11.461], [8.689, 9.676, 10.562], [7.51, 6.721, 8.071], [4.508, 1.939, 8.205], [8.569, 0.456, 6.682], [10.104, 9.139, 11.265], [0.777, 9.843, 12.182], [5.689, 4.797, 7.597], [4.173, 3.27, 10.892], [2.621, 10.382, 6.288], [6.006, 6.187, 8.37], [9.541, 4.578, 6.692], [8.461, 1.982, 7.198], [3.718, 6.44, 14.398], [5.682, 6.212, 9.92], [3.004, 1.298, 12.828], [9.264, 9.726, 7.472], [3.222, 4.175, 11.803], [0.488, 8.959, 15.307], [1.624, 3.633, 7.298], [0.627, 0.955, 11.954], [8.528, 2.256, 11.225], [5.227, 0.574, 6.036], [6.022, 4.914, 12.096], [0.638, 4.596, 6.433], [3.601, 3.994, 13.416], [5.017, 7.252, 7.649], [0.608, 9.491, 13.778], [3.638, 0.025, 11.987], [9.304, 4.631, 8.326], [4.519, 5.859, 5.5], [5.155, 7.275, 6.022], [0.322, 10.137, 7.516], [5.012, 9.933, 12.635], [2.35, 9.498, 11.814], [6.736, 7.377, 5.638], [3.844, 9.158, 17.059], [4.384, 8.617, 5.601], [4.37, 9.854, 8.147], [7.304, 9.077, 13.739], [9.661, 3.33, 10.777], [3.471, 4.865, 14.734], [8.979, 3.137, 6.176], [1.053, 9.946, 16.562], [10.008, 3.449, 9.211], [1.76, 3.465, 11.77], [7.415, 6.891, 15.804], [4.189, 3.022, 22.672], [2.33, 6.826, 20.055], [9.432, 1.611, 22.186], [4.191, 1.65, 24.146], [2.442, 4.14, 22.37], [6.571, 2.261, 18.173], [0.69, 3.025, 22.667], [9.328, 0.212, 18.469], [5.942, 1.452, 20.082], [2.299, 1.885, 15.957], [5.938, 1.611, 22.186], [4.187, 6.909, 24.117], [7.308, 9.777, 16.722], [0.701, 5.373, 20.339], [7.763, 8.012, 20.491], [2.444, 9.396, 22.358], [5.892, 6.52, 20.019], [4.139, 0.245, 20.421], [7.69, 4.47, 24.19], [9.542, 3.125, 18.871], [4.186, 4.467, 24.192], [0.693, 8.28, 22.638], [5.938, 5.618, 23.756], [9.438, 4.137, 22.375], [5.938, 8.015, 18.727], [4.196, 9.706, 24.176], [9.443, 0.355, 23.764], [0.542, 9.496, 18.622], [5.938, 4.138, 22.38], [0.692, 4.47, 24.185], [7.692, 8.276, 22.642], [3.914, 4.875, 17.892], [0.689, 6.91, 24.11], [5.935, 6.865, 22.164], [4.304, 2.75, 20.475], [9.414, 6.773, 20.006], [5.947, 9.394, 22.361], [2.442, 6.869, 22.16], [5.833, 10.534, 18.544], [5.45, 8.293, 15.228], [7.687, 1.652, 24.147], [0.694, 9.707, 24.176], [0.692, 1.651, 24.137], [7.674, 9.335, 18.789], [4.194, 8.277, 22.64], [7.687, 6.91, 24.118], [7.568, 3.981, 18.63], [7.365, 4.53, 14.39], [0.79, 2.843, 20.479], [9.636, 5.597, 15.186], [9.434, 6.866, 22.161], [7.696, 9.707, 24.181], [7.61, 2.776, 20.512], [3.95, 5.636, 19.864], [0.55, 8.034, 20.505], [2.441, 5.618, 23.749], [5.821, 5.017, 18.505], [7.687, 3.024, 22.673], [0.808, 0.39, 20.035], [0.56, 5.944, 16.438], [9.439, 5.618, 23.751], [9.97, 5.632, 18.262], [7.763, 5.526, 20.004], [5.945, 0.356, 23.765], [2.446, 1.613, 22.184], [9.387, 1.425, 20.071], [9.442, 9.395, 22.359], [2.445, 0.356, 23.762], [4.161, 7.956, 20.578], [2.619, 1.619, 20.039], [4.238, 9.278, 19.036], [1.923, 5.669, 18.177], [4.785, 0.967, 16.201], [7.7, 8.598, 15.382], [2.312, 8.415, 18.833], [7.284, 1.752, 15.553], [7.662, 0.234, 20.312], [6.42, 0.854, 16.95], [9.438, 8.191, 18.504], [5.84, 2.431, 13.155], [5.758, 3.327, 11.482], [7.104, 2.688, 10.695], [7.953, 4.435, 16.796], [3.844, 7.891, 15.574], [1.886, 4.82, 15.226], [3.115, 0.34, 16.322], [1.218, 3.165, 15.493], [0.77, 2.53, 13.99], [2.408, 3.321, 18.674], [1.453, 7.617, 15.652], [3.093, 9.625, 14.888], [0.685, 4.107, 18.927], [2.85, 0.538, 18.227], [7.262, 2.756, 14.104], [4.268, 4.24, 15.991], [3.945, 6.686, 16.979], [8.568, 2.35, 12.934], [0.502, 3.81, 16.962]]}, "run_times": ["melt and quench of 2 cells with the learned potential PET-MAD, 64 runs (170 atoms): 2,884 to 5,459 s each on 4 vCPUs (AMD EPYC).", "r²SCAN relaxation, 127 runs (170 atoms): 126 to 1,342 s each on 16 vCPUs (AMD EPYC, Intel Xeon).", "HSE06 single point, 4 runs (170 atoms): 478 to 1,537 s each on 16 vCPUs (AMD EPYC, Intel Xeon)."]}